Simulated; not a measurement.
{"formula": "Sr2Mg3Cu2", "space_group": "C2/m", "property": "orbital make-up of the electronic states", "method": {"name": "r²SCAN, with Löwdin's projections of the states", "program": "our DFT code", "known_error": "In our tests on 61 crystals, our DFT code and VASP agreed within 0.05 eV on a centre and 1 point on a share nine times in ten, but another choice of orbitals often changes a share by 10 to 60% of itself, and typically moves a centre by 0.1 eV, or by 0.3 for an early metal's d and 0.7 for a metal's p."}, "notes": ["Our DFT code projects the states on free atoms' orbitals, made orthogonal by Löwdin's method, and our own script averages over energy, so counts and shares are approximate.", "A shell's centre is the mean energy of the middle 80% of its filled states, over all its element's atoms, and its marks are the means around their 10% and 90% points. Its count includes its share of the bonds, so a formally empty shell has one too.", "Energies are from the Fermi level, and states are counted down to −12 eV. A shell may have gaps between its marks, so its centre is a mean and needn't be a level. Weight in a distant band can pull a mark far out, and the centre too.", "Densities of states are of both spins, and are converged to about 5%, except beside narrow peaks and in dips. Those at the Fermi level are averaged over about 0.1 eV, so beside a steep edge they take in its tail.", "The empty d shell of Sr is projected on for the shares, and not for the counts.", "The d shell of Sr is wide enough to take in part of the neighbours' states, so its weight at the Fermi level can be too high."], "caution": "Some of these results are doubtful; see the notes after them.", "values": {"filled_shells": {"Cu 3d": {"electrons_per_atom": 9.9, "centre_eV": -2.94, "lower_mark_eV": -3.2, "upper_mark_eV": -2.7}}, "states_at_the_fermi_level_per_eV_per_atom": 0.49, "mean_states_per_eV_per_atom_in_ranges_from_the_fermi_level": {"−1.5 to 0 eV": 0.45, "−0.3 to 0 eV": 0.51, "0 to 0.3 eV": 0.49, "0 to 1.5 eV": 0.59}, "shares_at_the_fermi_level_percent": {"Sr 4d": 43, "Cu 3d": 3, "the rest": 54}, "states_at_the_fermi_level_per_eV_per_atom_of_its_element": {"Sr 4d": 0.74, "Cu 3d": 0.05}}, "structure": {"cell": {"a": 11.353, "b": 4.404, "c": 8.01, "beta": 117.18}, "sites": [["Sr", "4i", 0.3623, 0, 0.2227], ["Mg", "2a", 0, 0, 0], ["Mg", "4i", 0.1468, 0, 0.4318], ["Cu", "4i", 0.364, 0, 0.7937]], "relaxed_in": "r²SCAN", "starting_structure": "a calculated one from the Alexandria database"}, "ground_state": {"method": "r²SCAN", "program": "our DFT code", "energy_above_hull_meV_per_atom": 45, "magnetic_order": "none"}, "notes_on_the_results": {"notes": ["Within 1.5 eV of the Fermi level the density of states, per eV and atom and averaged over about 0.1 eV, is highest (0.82) at +0.60 eV. Within 1.5 eV of the Fermi level it is lowest (0.39) at the lower end of that range.", "The rest of the states lies in shells that aren't named, such as most elements' outer s, or in no orbital, as between the atoms. At the Fermi level it is so large that the named shells are a poor description. Most metals' empty p shells aren't projected on, so their neighbours' counts and shares take in part of that weight."]}, "run_times": {"this_property": ["Our DFT code, r²SCAN single point with density of states, 2 runs (7 atoms, 9×9×9 k-mesh, 17×17×17 k-mesh for the density of states): 47 to 71 s each on 16 vCPUs (AMD EPYC).", "Of these, the runs added for the analysis of the shells (methods run: r²SCAN) used 13 vCPU-minutes.", "Of these, the runs added for the analysis of the Fermi level (methods run: r²SCAN) used 19 vCPU-minutes.", "A calculation may also rest on runs that weren't added for it."]}}